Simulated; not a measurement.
{"formula": "PdPt4Sb2", "space_group": "P4/mmm", "property": "relaxed structure and formation energy", "method": {"name": "r²SCAN", "program": "our DFT code", "known_error": "On compounds other than oxides and halides in our tests, it missed measured formation enthalpies by 0.06 eV per atom and volumes by 1.6% on average. Its competing phases and elements may have used any of our builds. Put on one zero, their energies agreed within 0.13 meV per atom in nine of ten, but about one magnetic run in fifty ended in another state."}, "notes": ["A learned potential took the relaxation's first steps, and DFT finished it. No distortion of lower symmetry was looked for, except any that an order of spins or orbitals brings, so the crystal may be unstable against one.", "The values with spin–orbit coupling rest on a further run, with no atom moved. All the others leave it out. In our tests on six compounds, our DFT code and VASP differed by 0.01 eV per atom on average in the coupling's effect on the formation energy.", "The hull is built from a list of measured and predicted phases of these elements, in the same method. Most of those were relaxed by a learned potential and then loosely by DFT, which in a few left the potential's cell as it was.", "In our tests the cohesive energies of 22 transition metals missed by 0.4 eV per atom on average, and a compound carries its elements' errors in proportion.", "The states at the Fermi level are averaged over about 0.1 eV.", "A label such as Sb1 counts that element's sites, in the structure's order.", "The formation energy is relative to fcc Pd (ferromagnetic in r²SCAN, unlike the real metal; the moments lower that metal by about 10 meV per Pd atom), fcc Pt and rhombohedral Sb.", "Our list of phases has no other structure of this formula, so none was compared."], "values": {"formation_energy_eV_per_atom": -0.276, "energy_above_hull_meV_per_atom": 57, "cohesive_energy_eV_per_atom": 4.83, "band_gap_eV": 0.0, "states_at_fermi_level_per_eV_per_atom": 0.46, "unenhanced_sommerfeld_coefficient_mJ_per_K2_per_mol_of_atoms": 1.08, "density_g_per_cm3": 15.15, "volume_Å3_per_atom": 17.7, "magnetic_order": "none", "formation_energy_with_spin_orbit_eV_per_atom": -0.23, "band_gap_with_spin_orbit_eV": 0.0, "states_at_fermi_level_with_spin_orbit_per_eV_per_atom": 0.47, "dimensions_of_bonding": 3, "is_polar": false, "nearest_neighbours_Å": {"Pt–Sb": 2.7, "Pd–Sb": 2.8}, "neighbours": {"Pd": "4 Sb at 2.80 Å and 8 Pt at 2.89 Å [cuboctahedron]", "Pt": "4 Sb (2 at 2.70 and 2 at 2.89 Å), 4 Pt at 2.80 Å and 2 Pd at 2.89 Å", "Sb1": "8 Pt at 2.70 Å [distorted cube]", "Sb2": "4 Pd at 2.80 Å and 8 Pt at 2.89 Å [cuboctahedron]"}, "shortest_distances_of_other_pairs_Å": {"Pd–Pd": 3.96, "Sb–Sb": 3.96}, "lowest_mixture_of_other_formulas": [{"formula": "Pt5Sb2", "space_group": "Cmcm", "share_of_atoms": 0.781, "formation_energy_eV_per_atom": -0.302, "structure_is_by_analogy": true}, {"formula": "Pd8Sb3", "space_group": "R-3c", "share_of_atoms": 0.196, "formation_energy_eV_per_atom": -0.45, "structure_is_from": "the Materials Project"}, {"formula": "Pt3Sb2", "space_group": "R32", "share_of_atoms": 0.022, "formation_energy_eV_per_atom": -0.387, "structure_is_from": "our own calculations"}], "energy_above_that_mixture_meV_per_atom": 57}, "structure": {"cell": {"a": 3.96, "c": 7.904}, "sites": [["Pd", "1a", 0, 0, 0], ["Pt", "4i", 0, 0.5, 0.2671], ["Sb", "1b", 0, 0, 0.5], ["Sb", "1c", 0.5, 0.5, 0]], "relaxed_in": "r²SCAN", "before_relaxation": {"source": "a calculated one from the Alexandria database", "space_group": "P4/mmm", "cell": {"a": 3.995, "c": 7.958}, "sites": [["Pd", "1a", 0, 0, 0], ["Pt", "4i", 0, 0.5, 0.2677], ["Sb", "1b", 0, 0, 0.5], ["Sb", "1c", 0.5, 0.5, 0]]}}, "notes_on_the_results": {"notes": ["The relaxed crystal is itself among the listed phases, one from Alexandria.", "No lower state came from starting with parallel or opposed spins."]}, "run_times": {"relaxation_and_ground_state": ["The learned potential PET-MAD, first guess at the structure, which DFT may not use (7 atoms): 14 s on 4 vCPUs (AMD EPYC).", "Our DFT code, r²SCAN single point, 11 runs: from 7 s (7 atoms, 294 k-points, light settings) to 35 s (14 atoms, 196 k-points, spin-polarised, light settings) on 4 vCPUs (AMD EPYC), summing to 2.8 min.", "Our DFT code, r²SCAN single point (14 atoms, 150 k-points, spin-polarised, light settings): 16 s on 16 vCPUs (AMD EPYC).", "Our DFT code, r²SCAN relaxation (7 atoms, 294 k-points, 5 steps): 14 s on 4 vCPUs (AMD EPYC).", "Our DFT code, r²SCAN relaxation (7 atoms, 810 k-points, 5 steps): 10 s on 16 vCPUs (AMD EPYC).", "Our DFT code, r²SCAN single point with band energies (7 atoms, 384 k-points, bands at 178 k-points): 27 s on 4 vCPUs (AMD EPYC).", "Our DFT code, r²SCAN single point with density of states (7 atoms, 144 k-points, 1,152-point k-mesh for the density of states): 18 s on 4 vCPUs (AMD EPYC).", "Our DFT code, r²SCAN+SOC single point with density of states (7 atoms, 144 k-points, 1,152-point k-mesh for the density of states): 15 s on 16 vCPUs (AMD EPYC).", "Together these used 27 vCPU-minutes."]}}